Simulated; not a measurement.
{"formula": "LiZnBO3", "space_group": "P-1", "property": "elastic stiffness", "method": {"name": "r²SCAN, from the stresses under strains of about 1% with the atoms relaxed, at 0 K", "program": "dft", "known_error": "In our tests of r²SCAN on semiconductors and insulators without moments, the bulk modulus was typically 6% from the measured one (167 crystals), and the shear modulus 4%, mostly too high (57)."}, "notes": ["The constants are the independent ones, in Voigt's notation, with x along a and y in the plane of a and b.", "The first three moduli are a polycrystal's, as Hill's means of Reuss's and Voigt's bounds, and they give the sound speeds and the Debye temperature. The hydrostatic bulk modulus is a single crystal's, in the limit of zero pressure. The minimum conductivity is Cahill's estimate of what vibrations alone would carry in the same solid fully disordered, at high temperature, and isn't the crystal's.", "An elastically stable crystal can still have unstable vibrations.", "The remaining notes are on the crystal's structure and ground state.", "The gap in r²SCAN is typically 20 to 30% too narrow, by our tests."], "caution": "Some of these results are doubtful; see the notes after them.", "values": {"bulk_modulus_GPa": 94.7, "shear_modulus_GPa": 42.9, "young_modulus_GPa": 112, "poisson_ratio": 0.3, "elastically_stable": true, "elastic_constants_GPa": {"C11": 251, "C12": 72.9, "C13": 111, "C22": 99.4, "C23": 82.8, "C33": 196, "C44": 50.3, "C55": 58.1, "C66": 42.1, "C14": 19.0, "C15": 15.9, "C16": -14.7, "C24": 34.4, "C25": -2.9, "C26": -6.5, "C34": 51.4, "C35": 4.8, "C36": -7.1, "C45": -3.2, "C46": -6.0, "C56": 10.5}, "density_g_per_cm3": 3.69, "hydrostatic_bulk_modulus_GPa": 69.3, "bulk_modulus_bounds_GPa": [69.3, 120], "shear_modulus_bounds_GPa": [37.0, 48.7], "universal_anisotropy_index": 2.3, "bulk_over_shear_modulus": 2.21, "young_moduli_along_x_y_z_GPa": [163, 54.9, 97.8], "linear_compressibilities_along_x_y_z_per_TPa": [0.29, 11.0, 3.18], "longitudinal_sound_speed_km_per_s": 6.42, "transverse_sound_speed_km_per_s": 3.41, "mean_sound_speed_km_per_s": 3.81, "debye_temperature_K": 529, "minimum_lattice_thermal_conductivity_W_per_m_K": 1.6}, "structure": {"cell": {"a": 5.06, "b": 6.006, "c": 7.989, "alpha": 103.46, "beta": 89.96, "gamma": 90.47}, "sites": [["Li", "2i", 0.1733, 0.2723, 0.1029], ["Li", "2i", 0.1774, 0.9693, 0.7738], ["Zn", "2i", 0.322, 0.1551, 0.4204], ["Zn", "2i", 0.3426, 0.4618, 0.7829], ["B", "2i", 0.1737, 0.6641, 0.4133], ["B", "2i", 0.3341, 0.8368, 0.0759], ["O", "2i", 0.0983, 0.3253, 0.5988], ["O", "2i", 0.2007, 0.9965, 0.1973], ["O", "2i", 0.2004, 0.7343, 0.9273], ["O", "2i", 0.3, 0.8345, 0.5346], ["O", "2i", 0.3064, 0.4901, 0.3045], ["O", "2i", 0.4034, 0.2128, 0.9025]], "relaxed_in": "r²SCAN", "starting_structure": "a calculated one from the Materials Cloud three-dimensional crystals database, as copied in the data set Massive Atomic Diversity"}, "ground_state": {"method": "r²SCAN", "program": "dft", "energy_above_hull_meV_per_atom": 0, "magnetic_order": "none"}, "notes_on_the_results": {"notes": ["The crystal is so anisotropic that its polycrystal's bulk modulus, and what follows from that, is only a rough guide."]}, "run_times": {"this_property": ["r²SCAN relaxation in a fixed cell for the elastic constants, 13 runs (24 atoms, 72 k-points): from 13 s (2 steps) to 20 s (6 steps) on 16 vCPUs (AMD EPYC), summing to 3.9 min."]}}